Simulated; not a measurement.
{"material": "In₀.₂₅Al₀.₁₂₅Ga₀.₆₂₅N/In₀.₃₁₂₅Al₀.₆₈₇₅N on Mg₀.₁₈₇₅Zn₀.₈₁₂₅O(10−10)", "family": "junctions of wurtzite nitrides and oxides", "design": {"substrate": "Mg0.1875Zn0.8125O", "face": "10-10", "first": "In0.25Al0.125Ga0.625N", "second": "In0.3125Al0.6875N"}, "junction": "In₀.₂₅Al₀.₁₂₅Ga₀.₆₂₅N/In₀.₃₁₂₅Al₀.₆₈₇₅N on Mg₀.₁₈₇₅Zn₀.₈₁₂₅O(10−10)", "substrate": "Mg0.1875Zn0.8125O", "face": "10-10", "method": "VASP 6.6.1, with our DFT code for larger cells. Each layer is strained to the substrate's lattice and relaxed in r²SCAN+rVV10. Its band edges are HSE06's, plus the shift that spin–orbit coupling gives the valence edge in r²SCAN. A superlattice of the two, relaxed in r²SCAN, lines them up. An alloy's conduction edge is the centre of its lowest unfolded valley. For both layers, our DFT code then relaxed the small cell and several random ones of 256 atoms in r²SCAN+rVV10, under the same strain, and calculated their levels in HSE06. The random cells' mean edges take the place of the small cell's. They are lined up with that cell by the mean potential at their atoms. The two programs' energies are matched at the small cell's highest filled and lowest empty levels, and our DFT code's unfolded weights are scaled to match VASP's in the small cell. The superlattice, the spin–orbit shift and the structures that are shown are the small cell's.", "check_against_measurements": {"summary": "Against ten measured wurtzite junctions, all with GaN or ZnO as one side, changes in the barrier for holes were worse than predicting none. That comes from ScAlN on GaN, which missed a second-hand value (Jin et al., 2020, as quoted by Lonergan et al., 2026) by 0.79 eV. Our DFT code gives the same barrier within 0.01, and the cause is unchecked. Scandium was left out of these rules after that was seen. The other nine missed by 0.07 on average, where their measured barriers average only 0.11 and none is over 0.25, so they miss the bar too. Of four barriers for electrons, two came out at about half the measured value, and one at over twice it. Larger barriers are unchecked, and the gaps weren't scored.", "properties": {"barrier for electrons": {"bar": "missed, with only four measured junctions against the six needed, which were 0.18 eV off on barriers that average 0.33", "least_change_taken_as_resolved": "0.35 eV"}, "barrier for holes": {"bar": "missed, with an error in a change of 0.25 eV, or 0.09 without one junction with scandium, where predicting no change has 0.17 and the bar is half of that", "least_change_taken_as_resolved": "0.35 eV"}}, "failed": {"barrier for holes, counting one junction with scandium, which was then left out of the family": "an error in a change of 0.25 eV, against a bar of 0.09 and 0.17 for predicting no change"}}, "limits": "The atoms are at rest and the interfaces abrupt. Each layer is taken as coherent and uniform, whether or not it could be grown so. This method's gaps are mostly too small, by up to about 0.3 eV in cubic III–V compounds, 0.5 in cubic II–VI ones and 0.9 in ZnO, so it can close a narrow gap that is really open. In both layers, the small cell lines indium up in a chain, which tends to lift and split its top valence levels. That is why the edges are from larger cells. The splitting and the structures that are shown, the superlattice's too, have the chain, and aren't the random alloy's. The random cells' standard errors are only from the scatter between them, and their edges aren't known to have converged with their size. In the second layer, the highest level of some random cells is a tail state with little of Γ's weight, and their band itself lies lower. The check against measurements was made without the larger cells, so it doesn't test that step.", "definition": "A barrier is the step in energy that a carrier meets in passing from the first layer into the second, as the mean of the superlattice's two interfaces. For electrons it is the second layer's conduction edge less the first's, and for holes the first layer's valence edge less the second's.", "barriers_eV": {"HSE06": {"electrons": 0.296, "holes": 0.265}, "HSE06 with spin–orbit coupling": {"electrons": 0.296, "holes": 0.266}}, "alignment_as_calculated": "of type I, with both carriers in the first layer, though its smaller barrier is near enough to zero for the method's error to change the type", "first_layer": {"material": "In0.25Al0.125Ga0.625N", "cell": "one special quasirandom structure of 32 atoms, and 6 random cells of 256 for its edges", "unstrained_a_by_Vegards_law_A": 3.262, "mean_strain_in_plane_percent": -1.23, "strain_along_growth_axis_percent": 0.95, "mean_tensile_stress_in_plane_GPa": -4.7, "mean_bond_lengths_A": {"Al–N": 1.9, "Ga–N": 1.957, "In–N": 2.102}, "band_gap_eV": {"HSE06": 2.615, "HSE06 with spin–orbit coupling": 2.616}, "standard_errors_of_the_random_cells_mean_eV": {"valence_edge": 0.012, "conduction_edge": 0.004, "gap": 0.016}, "small_cells_HSE06_valleys_above_its_own_conduction_edge_eV": {"Γ": [0.0], "U": [2.47, 2.5, 2.47], "M": [3.2, 3.44, 3.27], "K": [3.53]}, "small_cells_r2SCAN_splitting_of_top_two_valence_bands_by_strain_and_its_low_symmetry_eV": 0.151, "small_cells_own_highest_level_above_the_valence_edge_eV": 0.089, "structure_before_relaxing": {"cell_A": [[10.422, 0.0, 0.0], [0.0, 6.458, 0.0], [0.0, -3.229, 5.692]], "symbols": ["In", "N", "Ga", "N", "Ga", "N", "Al", "N", "In", "N", "Ga", "N", "Ga", "N", "In", "N", "Ga", "N", "Ga", "N", "In", "N", "Ga", "N", "Ga", "N", "Ga", "N", "Al", "N", "Ga", "N"], "positions_A": [[1.303, 0.0, 1.897], [3.257, 0.0, 1.897], [3.908, 1.614, 0.949], [0.651, 1.614, 0.949], [1.303, -1.614, 4.744], [3.257, -1.614, 4.744], [3.908, 0.0, 3.795], [0.651, 0.0, 3.795], [1.303, 3.229, 1.897], [3.257, 3.229, 1.897], [3.908, 4.844, 0.949], [0.651, 4.844, 0.949], [1.303, 1.614, 4.744], [3.257, 1.614, 4.744], [3.908, 3.229, 3.795], [0.651, 3.229, 3.795], [6.514, 0.0, 1.897], [8.468, 0.0, 1.897], [9.119, 1.614, 0.949], [5.862, 1.614, 0.949], [6.514, -1.614, 4.744], [8.468, -1.614, 4.744], [9.119, 0.0, 3.795], [5.862, 0.0, 3.795], [6.514, 3.229, 1.897], [8.468, 3.229, 1.897], [9.119, 4.844, 0.949], [5.862, 4.844, 0.949], [6.514, 1.614, 4.744], [8.468, 1.614, 4.744], [9.119, 3.229, 3.795], [5.862, 3.229, 3.795]]}, "structure_after_relaxing": {"cell_A": [[10.422, 0.0, 0.0], [0.0, 6.458, 0.0], [0.0, -3.229, 5.703]], "symbols": ["In", "N", "Ga", "N", "Ga", "N", "Al", "N", "In", "N", "Ga", "N", "Ga", "N", "In", "N", "Ga", "N", "Ga", "N", "In", "N", "Ga", "N", "Ga", "N", "Ga", "N", "Al", "N", "Ga", "N"], "positions_A": [[1.318, -0.019, 1.906], [3.449, -0.012, 1.953], [3.934, 1.625, 0.949], [0.563, 1.593, 0.836], [1.26, -1.595, 4.774], [3.247, -1.479, 4.802], [3.901, 0.023, 3.826], [0.615, 0.006, 3.89], [1.247, 3.244, 1.884], [3.358, 3.25, 1.785], [3.986, 4.839, 0.917], [0.501, 4.863, 0.813], [1.261, 1.594, 4.778], [3.214, 1.484, 4.815], [3.891, 3.215, 3.811], [0.649, 3.22, 3.908], [6.476, 0.012, 1.932], [8.446, -0.003, 1.929], [9.078, 1.595, 0.943], [5.864, 1.62, 1.051], [6.514, -1.586, 4.754], [8.611, -1.619, 4.749], [9.107, 0.009, 3.808], [5.787, 0.144, 3.777], [6.541, 3.223, 1.901], [8.501, 3.219, 1.913], [9.015, 4.848, 0.921], [5.951, 4.848, 0.882], [6.526, 1.605, 4.731], [8.41, 1.594, 4.744], [9.107, 3.201, 3.818], [6.003, 3.102, 3.754]]}}, "second_layer": {"material": "In0.3125Al0.6875N", "cell": "one special quasirandom structure of 32 atoms, and 12 random cells of 256 for its edges", "unstrained_a_by_Vegards_law_A": 3.24, "mean_strain_in_plane_percent": -0.08, "strain_along_growth_axis_percent": -0.03, "mean_tensile_stress_in_plane_GPa": -1.2, "mean_bond_lengths_A": {"Al–N": 1.917, "In–N": 2.109}, "band_gap_eV": {"HSE06": 3.177, "HSE06 with spin–orbit coupling": 3.178}, "standard_errors_of_the_random_cells_mean_eV": {"valence_edge": 0.019, "conduction_edge": 0.008, "gap": 0.021}, "small_cells_HSE06_valleys_above_its_own_conduction_edge_eV": {"Γ": [0.0], "U": [2.06, 2.06, 2.06], "K": [2.71], "M": [2.9, 2.89, 2.91]}, "small_cells_r2SCAN_splitting_of_top_two_valence_bands_by_strain_and_its_low_symmetry_eV": 0.04, "small_cells_own_highest_level_above_the_valence_edge_eV": 0.197, "structure_before_relaxing": {"cell_A": [[10.422, 0.0, 0.0], [0.0, 6.458, 0.0], [0.0, -3.229, 5.615]], "symbols": ["In", "N", "Al", "N", "In", "N", "Al", "N", "Al", "N", "In", "N", "In", "N", "Al", "N", "In", "N", "Al", "N", "Al", "N", "Al", "N", "Al", "N", "Al", "N", "Al", "N", "Al", "N"], "positions_A": [[1.303, 0.0, 1.872], [3.257, 0.0, 1.872], [3.908, 1.614, 0.936], [0.651, 1.614, 0.936], [1.303, -1.614, 4.679], [3.257, -1.614, 4.679], [3.908, 0.0, 3.743], [0.651, 0.0, 3.743], [1.303, 3.229, 1.872], [3.257, 3.229, 1.872], [3.908, 4.844, 0.936], [0.651, 4.844, 0.936], [1.303, 1.614, 4.679], [3.257, 1.614, 4.679], [3.908, 3.229, 3.743], [0.651, 3.229, 3.743], [6.514, 0.0, 1.872], [8.468, 0.0, 1.872], [9.119, 1.614, 0.936], [5.862, 1.614, 0.936], [6.514, -1.614, 4.679], [8.468, -1.614, 4.679], [9.119, 0.0, 3.743], [5.862, 0.0, 3.743], [6.514, 3.229, 1.872], [8.468, 3.229, 1.872], [9.119, 4.844, 0.936], [5.862, 4.844, 0.936], [6.514, 1.614, 4.679], [8.468, 1.614, 4.679], [9.119, 3.229, 3.743], [5.862, 3.229, 3.743]]}, "structure_after_relaxing": {"cell_A": [[10.422, 0.0, 0.0], [0.0, 6.458, 0.0], [0.0, -3.229, 5.61]], "symbols": ["In", "N", "Al", "N", "In", "N", "Al", "N", "Al", "N", "In", "N", "In", "N", "Al", "N", "In", "N", "Al", "N", "Al", "N", "Al", "N", "Al", "N", "Al", "N", "Al", "N", "Al", "N"], "positions_A": [[1.26, 0.012, 1.885], [3.441, 0.129, 1.958], [3.944, 1.653, 0.954], [0.518, 1.75, 0.986], [1.326, -1.64, 4.671], [3.486, -1.623, 4.671], [4.013, 0.013, 3.761], [0.43, -0.025, 3.771], [1.211, 3.207, 1.887], [3.158, 3.091, 1.968], [3.941, 4.791, 0.948], [0.543, 4.7, 1.005], [1.263, 1.631, 4.653], [3.402, 1.62, 4.52], [3.985, 3.214, 3.713], [0.462, 3.243, 3.586], [6.533, 0.043, 1.866], [8.658, -0.001, 1.855], [9.07, 1.639, 0.928], [5.83, 1.779, 0.868], [6.486, -1.598, 4.688], [8.411, -1.627, 4.687], [9.022, -0.013, 3.756], [5.893, 0.014, 3.887], [6.552, 3.226, 1.86], [8.436, 3.21, 1.869], [9.062, 4.804, 0.934], [6.056, 4.72, 0.857], [6.552, 1.615, 4.666], [8.462, 1.62, 4.667], [9.006, 3.232, 3.72], [5.919, 3.233, 3.718]]}}, "superlattice_before_relaxing": {"cell_A": [[10.422, 0.0, 0.0], [0.0, 6.458, 0.0], [0.0, 0.0, 22.627]], "symbols": ["In", "N", "Ga", "N", "Ga", "N", "Al", "N", "In", "N", "Ga", "N", "Ga", "N", "In", "N", "Ga", "N", "Ga", "N", "In", "N", "Ga", "N", "Ga", "N", "Ga", "N", "Al", "N", "Ga", "N", "In", "N", "Ga", "N", "Ga", "N", "Al", "N", "In", "N", "Ga", "N", "Ga", "N", "In", "N", "Ga", "N", "Ga", "N", "In", "N", "Ga", "N", "Ga", "N", "Ga", "N", "Al", "N", "Ga", "N", "In", "N", "Al", "N", "In", "N", "Al", "N", "Al", "N", "In", "N", "In", "N", "Al", "N", "In", "N", "Al", "N", "Al", "N", "Al", "N", "Al", "N", "Al", "N", "Al", "N", "Al", "N", "In", "N", "Al", "N", "In", "N", "Al", "N", "Al", "N", "In", "N", "In", "N", "Al", "N", "In", "N", "Al", "N", "Al", "N", "Al", "N", "Al", "N", "Al", "N", "Al", "N", "Al", "N"], "positions_A": [[1.318, 6.439, 1.906], [3.449, 6.446, 1.953], [3.934, 1.625, 0.949], [0.563, 1.593, 0.836], [1.26, 4.863, 4.774], [3.247, 4.979, 4.802], [3.901, 0.023, 3.826], [0.615, 0.006, 3.89], [1.247, 3.244, 1.884], [3.358, 3.25, 1.785], [3.986, 4.839, 0.917], [0.501, 4.863, 0.813], [1.261, 1.594, 4.778], [3.214, 1.484, 4.815], [3.891, 3.215, 3.811], [0.649, 3.22, 3.908], [6.476, 0.012, 1.932], [8.446, 6.455, 1.929], [9.078, 1.595, 0.943], [5.864, 1.62, 1.051], [6.514, 4.872, 4.754], [8.611, 4.839, 4.749], [9.107, 0.009, 3.808], [5.787, 0.144, 3.777], [6.541, 3.223, 1.901], [8.501, 3.219, 1.913], [9.015, 4.848, 0.921], [5.951, 4.848, 0.882], [6.526, 1.605, 4.731], [8.41, 1.594, 4.744], [9.107, 3.201, 3.818], [6.003, 3.102, 3.754], [1.318, 3.21, 7.609], [3.449, 3.217, 7.656], [3.934, 4.854, 6.652], [0.563, 4.822, 6.539], [1.26, 1.634, 10.478], [3.247, 1.75, 10.506], [3.901, 3.252, 9.529], [0.615, 3.235, 9.594], [1.247, 0.015, 7.587], [3.358, 0.021, 7.488], [3.986, 1.61, 6.621], [0.501, 1.634, 6.517], [1.261, 4.823, 10.482], [3.214, 4.714, 10.518], [3.891, 6.444, 9.514], [0.649, 6.449, 9.612], [6.476, 3.241, 7.635], [8.446, 3.226, 7.632], [9.078, 4.824, 6.646], [5.864, 4.849, 6.754], [6.514, 1.643, 10.457], [8.611, 1.61, 10.453], [9.107, 3.238, 9.511], [5.787, 3.373, 9.48], [6.541, 6.452, 7.604], [8.501, 6.448, 7.616], [9.015, 1.619, 6.624], [5.951, 1.619, 6.586], [6.526, 4.834, 10.434], [8.41, 4.823, 10.447], [9.107, 6.43, 9.522], [6.003, 6.331, 9.457], [1.26, 0.012, 13.292], [3.441, 0.129, 13.365], [3.944, 1.653, 12.361], [0.518, 1.75, 12.393], [1.326, 4.818, 16.078], [3.486, 4.835, 16.078], [4.013, 0.013, 15.167], [0.43, 6.433, 15.178], [1.211, 3.207, 13.294], [3.158, 3.091, 13.374], [3.941, 4.791, 12.354], [0.543, 4.7, 12.412], [1.263, 1.631, 16.06], [3.402, 1.62, 15.927], [3.985, 3.214, 15.119], [0.462, 3.243, 14.992], [6.533, 0.043, 13.273], [8.658, 6.457, 13.262], [9.07, 1.639, 12.335], [5.83, 1.779, 12.275], [6.486, 4.86, 16.095], [8.411, 4.831, 16.093], [9.022, 6.445, 15.162], [5.893, 0.014, 15.294], [6.552, 3.226, 13.267], [8.436, 3.21, 13.276], [9.062, 4.804, 12.341], [6.056, 4.72, 12.264], [6.552, 1.615, 16.073], [8.462, 1.62, 16.074], [9.006, 3.232, 15.127], [5.919, 3.233, 15.125], [1.26, 3.241, 18.902], [3.441, 3.358, 18.975], [3.944, 4.882, 17.971], [0.518, 4.979, 18.003], [1.326, 1.589, 21.688], [3.486, 1.606, 21.688], [4.013, 3.242, 20.778], [0.43, 3.204, 20.788], [1.211, 6.436, 18.904], [3.158, 6.32, 18.985], [3.941, 1.562, 17.965], [0.543, 1.471, 18.022], [1.263, 4.86, 21.67], [3.402, 4.849, 21.537], [3.985, 6.443, 20.73], [0.462, 0.014, 20.603], [6.533, 3.272, 18.883], [8.658, 3.228, 18.872], [9.07, 4.868, 17.945], [5.83, 5.008, 17.885], [6.486, 1.631, 21.705], [8.411, 1.602, 21.704], [9.022, 3.216, 20.773], [5.893, 3.243, 20.904], [6.552, 6.455, 18.877], [8.436, 6.439, 18.886], [9.062, 1.575, 17.951], [6.056, 1.491, 17.874], [6.552, 4.844, 21.683], [8.462, 4.849, 21.684], [9.006, 0.003, 20.737], [5.919, 0.004, 20.735]]}, "superlattice_after_relaxing": {"cell_A": [[10.422, 0.0, 0.0], [0.0, 6.458, 0.0], [0.0, 0.0, 22.627]], "symbols": ["In", "N", "Ga", "N", "Ga", "N", "Al", "N", "In", "N", "Ga", "N", "Ga", "N", "In", "N", "Ga", "N", "Ga", "N", "In", "N", "Ga", "N", "Ga", "N", "Ga", "N", "Al", "N", "Ga", "N", "In", "N", "Ga", "N", "Ga", "N", "Al", "N", "In", "N", "Ga", "N", "Ga", "N", "In", "N", "Ga", "N", "Ga", "N", "In", "N", "Ga", "N", "Ga", "N", "Ga", "N", "Al", "N", "Ga", "N", "In", "N", "Al", "N", "In", "N", "Al", "N", "Al", "N", "In", "N", "In", "N", "Al", "N", "In", "N", "Al", "N", "Al", "N", "Al", "N", "Al", "N", "Al", "N", "Al", "N", "Al", "N", "In", "N", "Al", "N", "In", "N", "Al", "N", "Al", "N", "In", "N", "In", "N", "Al", "N", "In", "N", "Al", "N", "Al", "N", "Al", "N", "Al", "N", "Al", "N", "Al", "N", "Al", "N"], "positions_A": [[1.33, 6.456, 1.999], [3.471, 6.462, 1.945], [4.033, 1.586, 0.877], [0.489, 1.564, 0.936], [1.264, 4.86, 4.807], [3.26, 4.969, 4.782], [3.915, 0.025, 3.817], [0.608, 0.004, 3.959], [1.244, 3.221, 1.917], [3.375, 3.22, 1.686], [4.039, 4.868, 0.921], [0.482, 4.884, 0.953], [1.262, 1.59, 4.819], [3.217, 1.485, 4.791], [3.88, 3.205, 3.752], [0.659, 3.216, 3.947], [6.498, 0.028, 1.921], [8.444, 6.458, 1.943], [9.006, 1.588, 0.905], [5.976, 1.59, 0.868], [6.505, 4.856, 4.72], [8.605, 4.834, 4.759], [9.105, 0.008, 3.816], [5.795, 0.15, 3.758], [6.556, 3.198, 1.849], [8.502, 3.219, 1.905], [8.999, 4.859, 0.921], [5.985, 4.862, 0.93], [6.529, 1.603, 4.717], [8.411, 1.598, 4.751], [9.111, 3.2, 3.814], [5.995, 3.079, 3.706], [1.323, 3.207, 7.611], [3.452, 3.192, 7.621], [3.936, 4.851, 6.645], [0.564, 4.832, 6.574], [1.264, 1.676, 10.518], [3.264, 1.781, 10.589], [3.902, 3.235, 9.482], [0.584, 3.212, 9.571], [1.24, 0.014, 7.65], [3.357, 0.024, 7.489], [3.986, 1.598, 6.592], [0.502, 1.619, 6.553], [1.207, 4.786, 10.473], [3.134, 4.699, 10.34], [3.895, 6.481, 9.523], [0.633, 6.47, 9.688], [6.472, 3.237, 7.605], [8.437, 3.223, 7.639], [9.074, 4.827, 6.66], [5.867, 4.857, 6.735], [6.488, 1.684, 10.501], [8.601, 1.622, 10.544], [9.085, 3.222, 9.521], [5.791, 3.373, 9.437], [6.539, 6.457, 7.609], [8.5, 6.452, 7.646], [9.014, 1.616, 6.636], [5.951, 1.612, 6.568], [6.565, 4.81, 10.402], [8.459, 4.819, 10.5], [9.088, 6.451, 9.57], [6.018, 6.348, 9.486], [1.245, -0.013, 13.207], [3.41, 0.098, 13.373], [3.84, 1.684, 12.441], [0.586, 1.763, 12.305], [1.324, 4.823, 16.041], [3.48, 4.842, 16.103], [4.007, 0.009, 15.177], [0.434, 6.438, 15.114], [1.213, 3.221, 13.259], [3.125, 3.129, 13.448], [3.892, 4.762, 12.319], [0.561, 4.677, 12.279], [1.266, 1.635, 16.017], [3.41, 1.622, 15.947], [3.986, 3.23, 15.155], [0.443, 3.249, 14.949], [6.515, 0.013, 13.275], [8.66, 6.455, 13.248], [9.136, 1.648, 12.367], [5.711, 1.8, 12.475], [6.489, 4.869, 16.119], [8.414, 4.838, 16.086], [9.021, 6.447, 15.154], [5.892, 0.011, 15.306], [6.531, 3.248, 13.315], [8.428, 3.211, 13.276], [9.077, 4.792, 12.334], [6.022, 4.696, 12.213], [6.546, 1.622, 16.083], [8.46, 1.621, 16.066], [8.995, 3.238, 15.127], [5.921, 3.259, 15.163], [1.254, 3.248, 18.907], [3.442, 3.379, 19.015], [3.947, 4.883, 17.983], [0.523, 4.974, 17.968], [1.323, 1.558, 21.658], [3.478, 1.585, 21.603], [4.017, 3.257, 20.823], [0.454, 3.23, 20.82], [1.216, 6.431, 18.87], [3.159, 6.309, 18.99], [3.934, 1.575, 17.995], [0.555, 1.479, 17.993], [1.325, 4.891, 21.681], [3.48, 4.875, 21.676], [3.998, 6.427, 20.723], [0.469, -0.012, 20.557], [6.538, 3.275, 18.927], [8.67, 3.233, 18.863], [9.075, 4.869, 17.928], [5.836, 5.0, 17.903], [6.516, 1.587, 21.678], [8.415, 1.594, 21.611], [9.038, 3.229, 20.762], [5.892, 3.237, 20.965], [6.558, 6.455, 18.87], [8.441, 6.439, 18.855], [9.07, 1.579, 17.938], [6.054, 1.504, 17.889], [6.516, 4.872, 21.714], [8.412, 4.856, 21.628], [9.019, -0.01, 20.693], [5.919, -0.004, 20.712]]}, "run_times": ["r²SCAN+rVV10 relaxation of the 32-atom cell in our DFT code, 2 runs (32 atoms): 13 to 34 s each on 16 vCPUs (AMD EPYC, Intel Xeon).", "HSE06 levels of the 32-atom cell in our DFT code, 2 runs (32 atoms): 34 to 38 s each on 16 vCPUs (Intel Xeon).", "r²SCAN+rVV10 relaxation of a random cell of 256 atoms in our DFT code, 18 runs (256 atoms): 115 to 340 s each on 32 vCPUs (AMD EPYC, Intel Xeon).", "HSE06 levels of a random cell of 256 atoms in our DFT code, 12 runs (256 atoms): 96 to 253 s each on 32 vCPUs (AMD EPYC, Intel Xeon).", "HSE06 levels of a random cell of 256 atoms in our DFT code, 6 runs (256 atoms): 13 to 14 s each on one H100."]}